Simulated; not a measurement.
{"formula": "Cu2ZnSiSe4", "space_group": "Pmn2_1", "property": "refractive index and optical absorption", "method": {"name": "r²SCAN by independent particles, moved to HSE06's gap, without excitons, local fields, phonons or spin–orbit coupling", "program": "dft", "known_error": "In our tests on 54 crystals with direct gaps over 1.2 eV, it missed the refractive index measured below the gap by 3% on average, while Abbe numbers were about a quarter too high, and absorption near the edge was often only half the measured."}, "notes": ["The onsets share the error of HSE06's gap. In our tests on 80 compounds of Cu or Ag, HSE06 missed the measured gap by 0.35 eV on average, and was usually too narrow.", "The remaining notes are on the crystal's structure and ground state.", "r²SCAN puts Cu's and Ag's filled d levels too high, so such a compound's gap is typically 0.6 to 1.1 eV too narrow, and can close."], "caution": "Some of these results are doubtful; see the notes after them.", "values": {"refractive_index_at_long_wavelengths": 2.69, "electronic_permittivity": 7.26, "refractive_index_at_589_nm": 2.97, "refractive_index_at_589_nm_by_polarisation": {"along a": 2.84, "along b": 3.03, "along c": 3.04}, "birefringence_at_long_wavelengths": 0.084, "birefringence_at_589_nm": 0.198, "abbe_number": null, "onset_of_direct_absorption_at_1_per_μm_eV": 1.9, "onset_above_band_gap_eV": 0.22, "onset_of_direct_absorption_at_10_per_μm_eV": 3.16, "direct_absorption_at_589_nm_per_μm": 2.9, "efficiency_of_an_ideal_solar_cell_0.5_μm_thick_by_direct_absorption_percent": 23.8}, "structure": {"cell": {"a": 7.738, "b": 6.772, "c": 6.452}, "sites": [["Cu", "4b", 0.2478, 0.1732, 0], ["Zn", "2a", 0, 0.3484, 0.4899], ["Si", "2a", 0, 0.6688, 0.99], ["Se", "2a", 0, 0.3494, 0.8726], ["Se", "2a", 0, 0.6813, 0.3472], ["Se", "4b", 0.2399, 0.8369, 0.8704]], "relaxed_in": "r²SCAN", "starting_structure": "a calculated one from the Materials Project"}, "ground_state": {"method": "r²SCAN", "program": "dft", "energy_above_hull_meV_per_atom": 4, "magnetic_order": "none"}, "notes_on_the_results": {"notes": ["Every transition is moved up by 0.76 eV, which makes the least direct gap 1.68 eV, as in HSE06. That is also its band gap.", "The transition across r²SCAN's least direct gap, at Γ, is allowed: its Kane energy 2|p|²/m is 1.3 eV, as a mean over polarisations (3.9 along a, 0.00 along b and 0.00 along c).", "Some polarisation reaches 1 per μm at 1.71 eV, and at 1.95 eV all of them do, a spread of 0.24 eV. By axis, it is first reached at 1.71 eV along a, 1.94 eV along b and 1.95 eV along c.", "Up to 9 eV, the mean ε₂, smoothed, has peaks of 8.9 at 4.4 eV and 9.3 at 7.0 eV.", "Light of 589 nm lies above the direct gap, so the index there is the real part of a complex one, which we haven't tested and which can change fast with the wavelength. The mean index rises by 0.0981 from 656 to 486 nm, for an Abbe number of 20.1, which doesn't count, since the crystal absorbs at or near those wavelengths.", "Sunlight (AM1.5G) offers 23.1 mA/cm² above the band gap of 1.68 eV, of which a film 500 nm thick on a mirror, with no reflection at its front, absorbs 18.8. With only the radiative loss of a perfect absorber with that gap, a film's efficiency would be 23.8%."]}, "run_times": {"this_property": ["HSE06 single point with band energies (16 atoms, 54 k-points, bands at 2 k-points): 5.0 min on 16 vCPUs (Intel Xeon).", "r²SCAN single point with independent-particle optics, 2 runs (16 atoms, 96 k-points): 2.2 min (1 k-point for the optics, 23 empty bands) and 35 min (65 empty bands) on 4 vCPUs (Intel Xeon).", "Together these used 3.8 vCPU-hours."]}}